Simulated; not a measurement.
{"property": "hyperfine couplings of a paramagnetic defect, as ESR and ENDOR would see them", "host": "wurtzite GaN", "formula": "GaN", "defect": "Ru on a site of Ga", "symbol": "Ru_Ga", "charge": 0, "spin_S": "1/2", "method": "Every coupling is calculated by DFT, and not measured, in the plane-wave PAW program VASP 6.6.1 (a patched build), with the tensors as in Szász, Hornos, Marsman and Gali (Phys. Rev. B 88, 075202). Each is under its method's name: the screened hybrid HSE06; DD-PBE0, an unscreened hybrid with a share of 1/ε∞ = 0.184 of exact exchange (with ε∞ from r²SCAN in our DFT code); the meta-GGA r²SCAN; or the GGA PBEsol. With less exact exchange a trapped carrier tends to spread further. The cell has 156 sites, on r²SCAN's lattice from our DFT code, with one mean-value k-point, a cutoff of 405 eV and the PAW files Ga_d_GW, N and Ru_sv_GW. The starting structure and the spin came from an earlier search over sites, shapes and spins, in r²SCAN and HSE06 in our DFT code. HSE06 relaxed it at that spin, aiming at forces under 0.05 eV/Å. Each method was then made self-consistent at that one structure and spin, from HSE06's orbitals. To show the one k-point's error, which is probably smaller in the hybrids, PBEsol was also run on a 2×2×2 Monkhorst–Pack mesh. The contact term includes VASP's perturbative term for the core's polarisation at N and Ru, which VASP finds with a GGA's potential in every method. It leaves out the frozen core's polarisation at Ga. The calculation is scalar-relativistic, with no spin–orbit coupling, and so has no g shift and no orbital term. It has no vibrations either. Nuclear spins, moments and abundances are from EasySpin's table, after Stone (IAEA INDC(NDS)-0658 and 0650).", "lab_check": "For transition-metal guests' own nuclei, the method missed its check against 28 measured couplings: HSE06's median error in a coupling's size was 39%, with 8 within 30%. DD-PBE0's was 39%, r²SCAN's 51% and PBEsol's 48%. Even the 16 d³ and d⁵ ions of V to Fe, which have little orbital moment, were all too small in size in HSE06, by 30 to 57%. The 5 d⁷ and d⁸ ions of Co, Ni and Cu, whose orbital term is left out, were all too large, by 15 to 216%. For nuclei other than transition-metal guests' own, the method passed its check against 73 measured couplings of 45 centres: HSE06's median error in a coupling's size was 7%, with 65 within 30%. DD-PBE0's was 7%, r²SCAN's 10% and PBEsol's 19%. HSE06's median error in 16 measured quadrupole couplings' sizes was 8%, and 58 of 71 centres had the point group of their source's model. Signs weren't checked, and many of the measured values were read from abstracts or from others' tables. Another 8 measured centres have no finished calculation.", "known_error": "In tests in HSE06 on a few centres, the largest coupling of the atom with the most spin changed by up to 7% in a cell twice as large (5 centres, in SiC, AlN, Si₃N₄ and HfO₂), by up to 3% with a higher cutoff and finer grids (9 centres), and by under 1% when relaxed further (10). In the first two of those tests, weaker couplings changed by up to 11% and 6%. All of those were at the Γ point. For five more centres in smaller cells of InGaZnO₄, In₂O₃ and ZnO, three of them at a mean-value point, the higher cutoff and finer grids changed none by over 4%. In narrower gaps the spin reaches further, and the errors are larger: for Se⁺ in Si, in PBEsol, 512 sites on a mesh changed the nearest Si's coupling by about 20%, and a weaker one by over a factor of two. Each PAW file was tested on a few small radicals or free ions, against all-electron X2C in PySCF in the same functional, with the coupling's operator by our own code. Each isotope below has VASP's error in a for the worst test with s-like spin, and for the worst with pure p or d spin, whose a comes from polarisation alone, where there was such a test. Those errors are percentages of the all-electron HSE06 value, and a positive one lies on the side away from zero. With p or d spin, much of r²SCAN's and PBEsol's difference from HSE06 in a is this error in the core's treatment, so b and the atoms' spins compare the functionals more fairly. The field gradients weren't tested in that way. Quadrupole couplings of B, Zn, Ga, Ge and In may be somewhat off. Searching 47 defects again, with three times the random moves, found a state that was over 0.1 eV lower at 5 of their 154 stable charges (3%), all in oxides.", "definitions": "Couplings are for H = S·A·I, with the state's whole spin S, and include the sign of the isotope's magnetic moment. The isotropic part a is the contact term. The axial part b is half of the dipolar principal value of largest size, so an axial tensor has a + 2b along its axis and a − b across it. At g = 2, 28.0 MHz splits a line by 1 mT. Vzz is the electric field gradient's principal value of largest size, and η is |Vxx − Vyy|/|Vzz|. In the methods other than HSE06, b and Vzz are from the principal values whose axes lie nearest to HSE06's. An atom's spin is the net spin, in electrons, of all the space that is nearer to it than to any other atom, so a vacancy's is shared among its neighbours. The parts by angular momentum are those within its PAW sphere, which misses much of a diffuse orbital and can take in some of a neighbour's. Places are in Å from the defect's middle. They and the axes are in the Cartesian frame of the primitive cell below. A small v is a vacancy.", "notes": ["Spin lies in the d shell of Ru. Except in high-spin d⁵ and octahedral d³, the missing orbital term can change its couplings by up to a factor of three, or even their sign.", "The quadrupole coupling of Ru may be somewhat off, through its PAW file."], "structure_in_HSE06": {"in_words": "One Ru lies on a 4-fold site of Ga, with 4 N at 2.00 to 2.04 Å.", "atoms_as_element_x_y_z_spin": ["Ru 0.00 0.00 0.00 0.70", "N 1.67 0.96 -0.54 0.03", "N 0.10 -1.95 -0.55 0.07", "N -1.65 1.06 -0.55 0.07", "N 0.03 0.02 2.04 0.02"]}, "spin_on_all_atoms_by_element": {"HSE06": {"Ga": 0.07, "N": 0.23, "Ru": 0.7}, "DD-PBE0": {"Ga": 0.07, "N": 0.24, "Ru": 0.69}, "r²SCAN": {"Ga": 0.08, "N": 0.26, "Ru": 0.66}, "PBEsol": {"Ga": 0.11, "N": 0.29, "Ru": 0.6}, "PBEsol on the mesh": {"Ga": 0.1, "N": 0.29, "Ru": 0.61}}, "isotopes": {"¹⁰¹Ru": {"I": "5/2", "γ/2π_MHz/T": -2.195, "Q_barn": 0.46, "natural_abundance_percent": 17.06, "tests_on_radicals": {"with pure d spin": {"all_electron_a_in_HSE06_MHz": 149, "VASP's_error_percent": {"HSE06": 1, "r²SCAN": 4, "PBEsol": 0}}}}, "⁶⁹Ga": {"I": "3/2", "γ/2π_MHz/T": 10.248, "Q_barn": 0.171, "natural_abundance_percent": 60.108, "tests_on_radicals": {"with s-like spin": {"all_electron_a_in_HSE06_MHz": 1783, "VASP's_error_percent": {"HSE06": -1, "r²SCAN": -3, "PBEsol": 0}}, "with pure p spin": {"all_electron_a_in_HSE06_MHz": -310, "VASP's_error_percent": {"HSE06": 22, "r²SCAN": 31, "PBEsol": 5}}, "VASP's_error_in_b_in_HSE06_percent": -2}}, "¹⁴N": {"I": "1", "γ/2π_MHz/T": 3.078, "Q_barn": 0.02044, "natural_abundance_percent": 99.632, "tests_on_radicals": {"with s-like spin": {"all_electron_a_in_HSE06_MHz": 127, "VASP's_error_percent": {"HSE06": 2, "r²SCAN": 13, "PBEsol": 5}}, "with pure p spin": {"all_electron_a_in_HSE06_MHz": 26.2, "VASP's_error_percent": {"HSE06": 6, "r²SCAN": 67, "PBEsol": 22}}, "VASP's_error_in_b_in_HSE06_percent": 3}}}, "about_the_shells": "No symmetry was imposed on the runs. The approximate point group has those of the crystal's operations that keep the nearby atoms within 0.07 Å (0.2 Å in a flexible network, if its bonds match), and the main spins and their couplings within 15%, in HSE06 or on a mesh if one was run. Spins and tensors are averaged over it, since the supercell and its k-point often have less symmetry than the defect. Where they split like nuclei by more than that, the group found is too low. A shell is the nuclei of one element that lie about as far from the defect's middle and whose principal values match within about 5% of the largest, by symmetry or by chance. Its values are their mean, and its place, neighbours and axis are those of one of them. Only the defect's own atoms, those with the most spin and the most strongly coupled are given, and none that lies nearly as close to the defect's image in the next cell. The values are for one frozen structure, whose spin can be gathered on fewer atoms than ESR finds. A real centre that hops or tunnels between like distortions shows their average, and one on another of the host's sites may differ.", "approximate_point_group": "Cs", "shells": [{"nucleus": "¹⁰¹Ru", "count": 1, "role": "the defect's own and the one with the most spin in HSE06", "place_Å": "0.00 0.00 0.00", "neighbours": "4 N at 2.00 to 2.04 Å", "spin_on_each_atom": {"HSE06": 0.702, "DD-PBE0": 0.685, "r²SCAN": 0.663, "PBEsol": 0.603, "PBEsol on the mesh": 0.611}, "spin_in_its_sphere_in_HSE06": {"s": 0.002, "p": 0.024, "d": 0.605}, "isotropic_a_MHz": {"HSE06": 57.2, "DD-PBE0": 54.4, "r²SCAN": 69.0, "PBEsol": 29.8, "PBEsol on the mesh": 31.2}, "core's_part_of_a_in_HSE06_MHz": 17.5, "axial_b_MHz": {"HSE06": 29.6, "DD-PBE0": 29.5, "r²SCAN": 21.9, "PBEsol": 29.9, "PBEsol on the mesh": 30.3}, "principal_values_in_HSE06_MHz": [116, 46.9, 8.3], "axis_of_b_in_HSE06": "-0.42 -0.24 0.87", "quadrupole_coupling_eQVzz/h_MHz": {"HSE06": -166, "DD-PBE0": -165, "r²SCAN": -159, "PBEsol": -152, "PBEsol on the mesh": -155}, "η_in_HSE06": 0.71}, {"nucleus": "⁶⁹Ga", "count": 2, "place_Å": "3.24 0.01 0.11", "from_the_nearest_atom_with_the_most_spin_Å": 3.24, "neighbours": "4 N at 1.94 to 1.95 Å", "spin_on_each_atom": {"HSE06": 0.009, "DD-PBE0": 0.01, "r²SCAN": 0.011, "PBEsol": 0.012, "PBEsol on the mesh": 0.012}, "spin_in_its_sphere_in_HSE06": {"s": 0.003, "p": 0.003, "d": 0.002}, "isotropic_a_MHz": {"HSE06": 56.5, "DD-PBE0": 60.1, "r²SCAN": 70.9, "PBEsol": 76.0, "PBEsol on the mesh": 68.7}, "axial_b_MHz": {"HSE06": 2.26, "DD-PBE0": 2.3, "r²SCAN": 2.56, "PBEsol": 2.19, "PBEsol on the mesh": 2.4}, "principal_values_in_HSE06_MHz": [61.0, 54.8, 53.6], "axis_of_b_in_HSE06": "0.55 -0.56 0.62", "quadrupole_coupling_eQVzz/h_MHz": {"HSE06": -2.71, "DD-PBE0": -2.71, "r²SCAN": -2.77, "PBEsol": -2.67, "PBEsol on the mesh": -2.75}, "η_in_HSE06": 0.79}, {"nucleus": "⁶⁹Ga", "count": 2, "place_Å": "0.05 -1.82 2.68", "from_the_nearest_atom_with_the_most_spin_Å": 3.24, "neighbours": "4 N at 1.95 to 1.96 Å", "spin_on_each_atom": {"HSE06": 0.005, "DD-PBE0": 0.005, "r²SCAN": 0.005, "PBEsol": 0.006, "PBEsol on the mesh": 0.006}, "spin_in_its_sphere_in_HSE06": {"s": 0.002, "p": 0.003}, "isotropic_a_MHz": {"HSE06": 43.2, "DD-PBE0": 46.2, "r²SCAN": 54.1, "PBEsol": 59.7, "PBEsol on the mesh": 56.8}, "axial_b_MHz": {"HSE06": 2.06, "DD-PBE0": 2.11, "r²SCAN": 2.18, "PBEsol": 2.11, "PBEsol on the mesh": 2.21}, "principal_values_in_HSE06_MHz": [47.3, 41.4, 40.9], "axis_of_b_in_HSE06": "0.09 0.96 -0.28", "quadrupole_coupling_eQVzz/h_MHz": {"HSE06": 4.53, "DD-PBE0": 4.51, "r²SCAN": 4.57, "PBEsol": 4.39, "PBEsol on the mesh": 4.5}, "η_in_HSE06": 0.19}, {"nucleus": "⁶⁹Ga", "count": 2, "place_Å": "1.68 -2.78 0.12", "from_the_nearest_atom_with_the_most_spin_Å": 3.25, "neighbours": "4 N at 1.91 to 1.95 Å", "spin_on_each_atom": {"HSE06": 0.013, "DD-PBE0": 0.014, "r²SCAN": 0.013, "PBEsol": 0.017, "PBEsol on the mesh": 0.017}, "spin_in_its_sphere_in_HSE06": {"s": 0.001, "p": 0.002, "d": 0.005}, "isotropic_a_MHz": {"HSE06": 22.1, "DD-PBE0": 26.6, "r²SCAN": 22.5, "PBEsol": 51.1, "PBEsol on the mesh": 42.2}, "axial_b_MHz": {"HSE06": 2.9, "DD-PBE0": 2.99, "r²SCAN": 3.24, "PBEsol": 3.06, "PBEsol on the mesh": 3.16}, "principal_values_in_HSE06_MHz": [27.9, 20.1, 18.3], "axis_of_b_in_HSE06": "0.75 0.37 0.55", "quadrupole_coupling_eQVzz/h_MHz": {"HSE06": -5.0, "DD-PBE0": -4.96, "r²SCAN": -4.92, "PBEsol": -4.62, "PBEsol on the mesh": -4.76}, "η_in_HSE06": 0.43}, {"nucleus": "¹⁴N", "count": 2, "place_Å": "0.10 -1.95 -0.55", "from_the_nearest_atom_with_the_most_spin_Å": 2.03, "neighbours": "3 Ga at 1.91 to 1.95 Å and 1 Ru at 2.03 Å", "spin_on_each_atom": {"HSE06": 0.073, "DD-PBE0": 0.075, "r²SCAN": 0.072, "PBEsol": 0.08, "PBEsol on the mesh": 0.084}, "spin_in_its_sphere_in_HSE06": {"s": 0.005, "p": 0.037}, "isotropic_a_MHz": {"HSE06": 14.3, "DD-PBE0": 13.8, "r²SCAN": 16.8, "PBEsol": 12.5, "PBEsol on the mesh": 11.8}, "core's_part_of_a_in_HSE06_MHz": -2.88, "axial_b_MHz": {"HSE06": 4.34, "DD-PBE0": 4.35, "r²SCAN": 4.68, "PBEsol": 3.97, "PBEsol on the mesh": 4.17}, "principal_values_in_HSE06_MHz": [22.9, 10.9, 8.93], "axis_of_b_in_HSE06": "-0.41 0.91 0.07", "quadrupole_coupling_eQVzz/h_MHz": {"HSE06": -0.62, "DD-PBE0": -0.6, "r²SCAN": -0.57, "PBEsol": -0.45, "PBEsol on the mesh": -0.49}, "η_in_HSE06": 0.76}, {"nucleus": "⁶⁹Ga", "count": 2, "place_Å": "-1.55 -2.76 0.11", "from_the_nearest_atom_with_the_most_spin_Å": 3.17, "neighbours": "4 N at 1.94 to 1.95 Å", "spin_on_each_atom": {"HSE06": 0.0, "DD-PBE0": 0.0, "r²SCAN": 0.0, "PBEsol": 0.002, "PBEsol on the mesh": 0.001}, "spin_in_its_sphere_in_HSE06": {"s": -0.001, "p": -0.001}, "isotropic_a_MHz": {"HSE06": -13.5, "DD-PBE0": -13.0, "r²SCAN": -21.0, "PBEsol": -9.52, "PBEsol on the mesh": -8.45}, "axial_b_MHz": {"HSE06": 1.26, "DD-PBE0": 1.28, "r²SCAN": 1.53, "PBEsol": 1.27, "PBEsol on the mesh": 1.2}, "principal_values_in_HSE06_MHz": [-15.8, -13.7, -11.0], "quadrupole_coupling_eQVzz/h_MHz": {"HSE06": -3.53, "DD-PBE0": -3.56, "r²SCAN": -3.64, "PBEsol": -3.77, "PBEsol on the mesh": -3.76}, "η_in_HSE06": 0.57}, {"nucleus": "⁶⁹Ga", "count": 2, "place_Å": "0.06 -1.85 -2.49", "from_the_nearest_atom_with_the_most_spin_Å": 3.11, "neighbours": "4 N at 1.94 to 1.96 Å", "spin_on_each_atom": {"HSE06": 0.0, "DD-PBE0": 0.001, "r²SCAN": 0.0, "PBEsol": 0.001, "PBEsol on the mesh": 0.001}, "spin_in_its_sphere_in_HSE06": {"s": -0.001, "d": 0.001}, "isotropic_a_MHz": {"HSE06": -11.8, "DD-PBE0": -11.4, "r²SCAN": -16.1, "PBEsol": -10.3, "PBEsol on the mesh": -10.3}, "axial_b_MHz": {"HSE06": 1.17, "DD-PBE0": 1.17, "r²SCAN": 1.39, "PBEsol": 1.13, "PBEsol on the mesh": 1.12}, "principal_values_in_HSE06_MHz": [-13.6, -12.4, -9.48], "axis_of_b_in_HSE06": "-0.21 0.84 0.51", "quadrupole_coupling_eQVzz/h_MHz": {"HSE06": -4.36, "DD-PBE0": -4.38, "r²SCAN": -4.4, "PBEsol": -4.58, "PBEsol on the mesh": -4.51}, "η_in_HSE06": 0.28}, {"nucleus": "⁶⁹Ga", "count": 2, "place_Å": "3.25 -5.51 0.11", "from_the_nearest_atom_with_the_most_spin_Å": 6.39, "neighbours": "4 N at 1.93 to 1.96 Å", "spin_on_each_atom": {"HSE06": 0.001, "DD-PBE0": 0.002, "r²SCAN": 0.002, "PBEsol": 0.003, "PBEsol on the mesh": 0.002}, "spin_in_its_sphere_in_HSE06": {"p": 0.001}, "isotropic_a_MHz": {"PBEsol": 25.2, "PBEsol on the mesh": 17.6}, "axial_b_MHz": {"HSE06": 0.5, "DD-PBE0": 0.54, "r²SCAN": 0.62, "PBEsol": 0.61, "PBEsol on the mesh": 0.7}, "principal_values_in_HSE06_MHz": [11.5, 10.0, 9.91], "axis_of_b_in_HSE06": "0.86 -0.27 0.44", "quadrupole_coupling_eQVzz/h_MHz": {"HSE06": 3.78, "DD-PBE0": 3.75, "r²SCAN": 3.75, "PBEsol": 3.58, "PBEsol on the mesh": 3.63}, "η_in_HSE06": 0.27}], "agreement_between_methods": {"about": "Each is against HSE06. The overlap is 1 − Σ|s − s′|/Σ(|s| + |s′|) over all atoms, and is 1 where their spins are the same. The counts and the mean are over the shells above that have a principal value of 5 MHz or more in HSE06, and the mean is of the changes' sizes, in the principal value whose axis lies nearest to that of HSE06's largest.", "DD-PBE0": {"overlap_of_the_atoms'_spins": 0.98, "shells_with_the_same_sign_of_a": "8 of 8", "same_strongest_shell": true, "mean_change_in_the_largest_principal_value_percent": 7}, "r²SCAN": {"overlap_of_the_atoms'_spins": 0.96, "shells_with_the_same_sign_of_a": "8 of 8", "same_strongest_shell": true, "mean_change_in_the_largest_principal_value_percent": 28}, "PBEsol": {"overlap_of_the_atoms'_spins": 0.9, "shells_with_the_same_sign_of_a": "8 of 8", "same_strongest_shell": true, "mean_change_in_the_largest_principal_value_percent": 47}}, "host_crystal": {"space_group": "P6_3mc", "primitive_cell_Å": ["3.1839 0.0000 0.0000", "-1.5920 2.7574 0.0000", "0.0000 0.0000 5.1846"], "supercell_matrix": [[3, -1, 1], [-2, -3, 2], [1, -2, -2]], "nearest_image_Å": 12.6}, "run_times": ["a rough start in PBEsol or PBEsol+U, an HSE06 relaxation, and the couplings in HSE06 and then in the three other methods, and in PBEsol on a mesh, in VASP (156 atoms): 27,343 s on 32 vCPUs (Intel Xeon)."]}